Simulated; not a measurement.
{"formula": "GaN", "space_group": "F-43m", "property": "the optical frequencies, with the atoms that move in each", "method": {"name": "lattice dynamics at Γ, starting from the crystal as relaxed in PBE+D3", "program": "our DFT code", "run_in": "PBE+D3", "as_run": ["Our DFT code calculated the vibrations at Γ by perturbation theory in PBE+D3, for the relaxed crystal."], "in_general": "The harmonic frequencies at the zone centre of the primitive cell are calculated in the ground state's own method and magnetic order, for a metal or an insulator. They leave out the longitudinal shift, anharmonicity and the rest of the zone, so they can't show that a crystal is stable. Against 15 or more crystals' measurements, r²SCAN's and HSE06's highest frequency was typically 2 or 3% off, more if soft. Our DFT code gives the force constants, or VASP the forces on displaced atoms, from which our own scripts take them. The scripts impose the crystal's symmetry and the acoustic sum rule, and find the modes."}, "notes": ["Our DFT code calculated the vibrations at Γ by perturbation theory in PBE+D3, for the relaxed crystal."], "values": {"lowest_optical_vibration_at_Γ_in_cm⁻¹": 533, "highest_vibration_at_Γ_without_the_longitudinal_shift_in_cm⁻¹": 533}, "structure": {"cell": {"a": 4.517}, "sites": [["Ga", "4a", 0, 0, 0], ["N", "4c", 0.25, 0.25, 0.25]], "relaxed_in": "PBE+D3", "starting_structure": "a calculated one from the Open Quantum Materials Database"}, "notes_on_the_results": {"notes": ["Optical vibrations at Γ in cm⁻¹: 533 (×3). Its kinetic energy is 83% N and 17% Ga. In a polar crystal these are the transverse frequencies.", "Each element's frequency in cm⁻¹, if one of its atoms moved in every primitive cell, all in step, with the other atoms held, as a root mean square over sites and directions: Ga 218 and N 486. That leaves out the forces between an atom and its own copies, the nearest 3.2 Å away, so an atom that moved alone could be far faster. The root mean square of all the frequencies at Γ, with the three acoustic ones as zero, is 377 cm⁻¹."]}, "run_times": {"this_calculation": ["Our DFT code, PBE+D3 DFPT Γ-point phonons with their ground state (2 atoms, 9×9×9 k-mesh): 2 s on 4 vCPUs (Intel Xeon)."]}}